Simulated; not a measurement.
{"formula": "C18H34MnN4O14", "space_group": "P-1", "property": "refractive index and optical absorption", "method": {"name": "r²SCAN+rVV10 by independent particles, moved to HSE06's gap, without excitons, local fields, phonons or spin–orbit coupling", "program": "dft", "known_error": "We have no test on magnets, and in our tests on 54 other crystals with direct gaps over 1.2 eV, it missed the refractive index measured below the gap by 3% on average."}, "notes": ["In a magnet one shift for all transitions is crude, and those within an ion's own shell, which colour many such crystals, are missing.", "The onsets share the error of HSE06's gap. In our tests on eight chalcogenides of divalent manganese, HSE06 missed the measured gap by 0.3 eV on average, and was about 1 eV too narrow in the one oxide.", "Coordinates of k are in the reciprocal axes of the conventional cell.", "The remaining notes are on the crystal's structure and ground state.", "Without a U, the gap in r²SCAN+rVV10 of a compound with moments on an open d shell can be several times too narrow.", "r²SCAN+rVV10 can choose the wrong magnetic order, or give one to a crystal that really has none."], "caution": "Some of these results are doubtful; see the notes after them.", "structure": {"cell": {"a": 7.354, "b": 9.079, "c": 10.264, "alpha": 92.57, "beta": 93.94, "gamma": 112.63}, "sites": [["N", "2i", 0.1835, 0.9681, 0.3709], ["N", "2i", 0.2545, 0.1927, 0.5125], ["H", "2i", 0.0755, 0.6629, 0.9356], ["H", "2i", 0.1146, 0.7693, 0.2433], ["H", "2i", 0.1375, 0.5092, 0.1207], ["H", "2i", 0.1444, 0.0286, 0.2981], ["H", "2i", 0.1908, 0.6079, 0.4153], ["H", "2i", 0.1803, 0.5995, 0.6836], ["H", "2i", 0.233, 0.2541, 0.4352], ["H", "2i", 0.3288, 0.9112, 0.0537], ["H", "2i", 0.3203, 0.2548, 0.6004], ["H", "2i", 0.3269, 0.0163, 0.6917], ["H", "2i", 0.3508, 0.7796, 0.7689], ["H", "2i", 0.3665, 0.6593, 0.9922], ["H", "2i", 0.3968, 0.0922, 0.0199], ["H", "2i", 0.3933, 0.4112, 0.7974], ["H", "2i", 0.4295, 0.6733, 0.6517], ["H", "2i", 0.415, 0.5425, 0.2776], ["H", "2i", 0.4664, 0.731, 0.1314], ["Mn", "1a", 0, 0, 0], ["C", "2i", 0.0846, 0.3826, 0.089], ["C", "2i", 0.1208, 0.2905, 0.2013], ["C", "2i", 0.1649, 0.8154, 0.3439], ["C", "2i", 0.1737, 0.3589, 0.9639], ["C", "2i", 0.2053, 0.7296, 0.4392], ["C", "2i", 0.242, 0.0435, 0.4931], ["C", "2i", 0.2659, 0.802, 0.5686], ["C", "2i", 0.2836, 0.9572, 0.5939], ["C", "2i", 0.3089, 0.7097, 0.6746], ["O", "2i", 0.0489, 0.1392, 0.1867], ["O", "2i", 0.1318, 0.2185, 0.9153], ["O", "2i", 0.2183, 0.3699, 0.3042], ["O", "2i", 0.2813, 0.4812, 0.9113], ["O", "2i", 0.2935, 1.0049, 0.0589], ["O", "2i", 0.4177, 0.7612, 0.0487], ["O", "2i", 0.4691, 0.3655, 0.7442]], "relaxed_in": "r²SCAN+rVV10", "starting_structure": "a measured one from the Crystallography Open Database"}, "values": {"refractive_index_at_long_wavelengths": 1.6, "electronic_permittivity": 2.57, "refractive_index_at_589_nm": 1.62, "refractive_index_at_589_nm_by_polarisation": {"at 18° from a": 1.48, "at 16° from c": 1.64, "at 12° from b": 1.75}, "birefringence_at_long_wavelengths": 0.247, "birefringence_at_589_nm": 0.269, "abbe_number": 39, "onset_of_direct_absorption_at_1_per_μm_eV": 5.12, "onset_above_band_gap_eV": 1.64, "onset_of_direct_absorption_at_10_per_μm_eV": 5.18, "direct_absorption_at_589_nm_per_μm": 0, "efficiency_of_an_ideal_solar_cell_0.5_μm_thick_by_direct_absorption_percent": 0.1}, "ground_state": {"method": "r²SCAN+rVV10", "program": "dft", "energy_above_hull_meV_per_atom": 94, "magnetic_order": "ferromagnetic", "kind_of_order_is_decided_in_this_method": false}, "notes_on_the_results": {"notes": ["Every transition is moved up by 1.72 eV, which makes the least direct gap 3.52 eV, as in HSE06. The band gap in HSE06 is 3.48 eV, and without phonons nothing is absorbed between the two.", "The transition across r²SCAN+rVV10's least direct gap, at the zone-boundary point k = (0, 0.5, 0), is forbidden or nearly so: its Kane energy 2|p|²/m is under 0.01 eV. The first transition at that point whose mean Kane energy is 1 eV or more lies 1.80 eV higher.", "Direct absorption that is under 1 per μm, but can still matter in a thick piece, begins at the least direct gap of 3.52 eV.", "Some polarisation reaches 1 per μm at 4.69 eV, but from 4.87 to 5.08 eV none does, and only at 6.28 eV do they all. The first polarisation lies at 26° from c and the last at 37° from a, 77° apart. In between, the strongest absorption falls back to 0.36 per μm, at 5.88 eV.", "Up to 11 eV, the mean ε₂, smoothed by 0.1 eV, has 5 peaks, of which the lowest in energy and the most prominent are 1.2 at 5.4 eV, 2.6 at 6.4 eV, 1.5 at 7.1 eV and 2.0 at 8.2 eV.", "A weaker band lies below the main absorption, and the onset at 1 per μm may be either's.", "The remaining notes are on the crystal's structure and ground state.", "Its volume ends 6% smaller than in the measured structure from which it began. The calculation leaves out thermal and zero-point expansion.", "The magnetic order is undecided, since the lowest states are too close to rank with confidence. The spins lie 7.4 Å or more apart and hardly couple, so they would be paramagnetic at all but the lowest temperatures."]}, "run_times": {"this_property": ["HSE06 single point with band energies (71 atoms, 12 k-points, bands at 6 k-points, spin-polarised): 91 s on 32 vCPUs (Intel Xeon).", "r²SCAN+rVV10 single point with independent-particle optics (71 atoms, 72 k-points, 280 bands, k·p interpolation between the k-points, spin-polarised): 6.9 min on 16 vCPUs (Intel Xeon).", "r²SCAN+rVV10 single point with independent-particle optics (71 atoms, 72 k-points, 1 k-point for the optics, 95 empty bands, spin-polarised): 4.7 min on 16 vCPUs (Intel Xeon).", "Together these used 3.9 vCPU-hours."]}}